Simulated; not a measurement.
{"formula": "Lu5Y11O24", "space_group": "P1", "property": "spin–orbit splittings at the band edges", "method": {"name": "r²SCAN with spin–orbit coupling", "program": "dft", "known_error": "In our tests on 11 semiconductors with no atom heavier than tellurium, r²SCAN's split-off energies were typically 5% under the measured ones (in Carrier and Wei, arXiv:cond-mat/0403409), while its gaps are usually too narrow, and its spin splittings have had only one test against measurement (Sakano et al., arXiv:1205.3005)."}, "notes": ["The bands, and so the gap, were made self-consistent with spin–orbit coupling, with no atom moved.", "r²SCAN puts lutetium's filled 4f level too high, so it may form the valence top here or mix into it, where a real crystal's doesn't.", "Coordinates of k are in the reciprocal axes of the conventional cell.", "The remaining notes are on the crystal's structure and ground state.", "The gap in r²SCAN is typically 20 to 30% too narrow, by our tests."], "structure": {"cell": {"a": 9.115, "b": 9.115, "c": 9.115, "alpha": 109.45, "beta": 109.45, "gamma": 109.4}, "sites": [["Lu", "1a", 0, 0, 0], ["Lu", "1a", 0.0328, 0.2825, 0.8169], ["Lu", "1a", 0.2815, 0.8155, 0.0325], ["Lu", "1a", 0.4669, 0.7828, 0.7516], ["Lu", "1a", 0.5298, 0.2812, 0.3147], ["Y", "1a", 0.2167, 0.2501, 0.5328], ["Y", "1a", 0.2493, 0.5306, 0.283], ["Y", "1a", 0.2503, 0.0333, 0.7861], ["Y", "1a", 0.4978, 0.5647, 0.0641], ["Y", "1a", 0.4998, 0.0636, 0.5643], ["Y", "1a", 0.717, 0.7511, 0.5342], ["Y", "1a", 0.7473, 0.0324, 0.2807], ["Y", "1a", 0.7506, 0.5329, 0.7824], ["Y", "1a", 0.782, 0.3127, 0.0326], ["Y", "1a", 0.9677, 0.7827, 0.2491], ["Y", "1a", 0.9994, 0.5007, 0.5035], ["O", "1a", 0.0117, 0.2587, 0.0535], ["O", "1a", 0.0208, 0.5737, 0.2941], ["O", "1a", 0.0229, 0.763, 0.0204], ["O", "1a", 0.2082, 0.7625, 0.7557], ["O", "1a", 0.2177, 0.9899, 0.513], ["O", "1a", 0.2339, 0.5641, 0.0402], ["O", "1a", 0.2641, 0.5053, 0.5282], ["O", "1a", 0.2806, 0.0761, 0.058], ["O", "1a", 0.2895, 0.3028, 0.8152], ["O", "1a", 0.477, 0.486, 0.2706], ["O", "1a", 0.4789, 0.3035, 0.5402], ["O", "1a", 0.4873, 0.8014, 0.512], ["O", "1a", 0.5052, 0.0184, 0.3097], ["O", "1a", 0.5179, 0.7932, 0.0088], ["O", "1a", 0.5205, 0.0599, 0.8253], ["O", "1a", 0.7062, 0.52, 0.0094], ["O", "1a", 0.7186, 0.7767, 0.7992], ["O", "1a", 0.7342, 0.262, 0.2416], ["O", "1a", 0.7602, 0.8047, 0.3249], ["O", "1a", 0.7842, 0.2921, 0.7715], ["O", "1a", 0.7892, 0.5424, 0.5531], ["O", "1a", 0.9763, 0.27, 0.5562], ["O", "1a", 0.9788, 0.0036, 0.7436], ["O", "1a", 0.9885, 0.0451, 0.2478]], "relaxed_in": "r²SCAN", "starting_structure": "a guess, made by putting other elements into another crystal's structure, and relaxing or resizing it with learned potentials"}, "values": {"r²SCAN_gap_without_the_coupling_eV": 4.46, "r²SCAN_gap_with_the_coupling_eV": 4.32, "valence_top_at": "near k = (0.13, 0.17, −0.12)", "conduction_bottom_at": "Γ", "valence_spin_splitting_meV": 43, "valence_spin_splitting_coefficient_α_eV_Å": 0.16, "conduction_spin_splitting_meV": 0, "conduction_spin_splitting_coefficient_α_eV_Å": "under 0.05"}, "ground_state": {"method": "r²SCAN", "program": "dft", "energy_above_hull_meV_per_atom": 2, "magnetic_order": "none"}, "notes_on_the_results": {"notes": ["Without the coupling, neither edge is a threefold level that lies clear of the other bands, so no split-off energy is given.", "Spins at the valence edge: the band's two branches lie 43 meV apart. The edge lies 0.176 Å⁻¹ from Γ, where time reversal makes them meet, and 14 meV higher than the band there. Near Γ they part by 2αk, with a linear coefficient α of 0.16 eV Å roughly along [2 3 1], 0.06 roughly along [0 1 2], and next to nothing at right angles to both. The spins mix Rashba's pattern with Dresselhaus's. Their component along any one axis makes up at most 87% of their squared length, with each direction of k weighted by its splitting squared. Rashba's pattern makes up 16% of the spins' squared length, with the same weights.", "Spins at the conduction edge: the band's two branches lie within 1 meV of each other. Near Γ they have no splitting that is linear in k, or one with a coefficient under 0.05 eV Å."]}, "run_times": {"this_property": ["r²SCAN+SOC single point with band energies (40 atoms, 3×3×3 k-mesh, with a search for the band edges over many further k-points): 5.0 min on 16 vCPUs (AMD EPYC)."]}}